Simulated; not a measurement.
{"formula": "IrP3O9", "space_group": "Cc", "property": "Bader charges", "method": {"name": "r²SCAN, with Bader's analysis of the density", "program": "our DFT code", "known_error": "In our tests on over 100 crystals, our DFT code's and VASP's mean charges of an element differed by 0.01 e in the median, and by about 0.3 e at most, in perchlorates, where our DFT code's match a calculation with all the electrons."}, "notes": ["Sites are numbered by element in the order of the structure's list, and are given only where an element's atoms differ by 0.05 e or more.", "A Bader charge is not an oxidation state: in a salt it's usually smaller, and in an alloy it also counts how the atoms share the space.", "Our own script averages the atoms' charges, and gives any maximum of the density on a bond between two like atoms of a non-metal or metalloid to those atoms.", "The values leave out spin–orbit coupling.", "The remaining notes are on the crystal's structure and ground state.", "A crystal with this formula and space group has been made, but this one began from another, predicted structure, and needn't have the same arrangement of atoms.", "In our tests on compounds of Rh, Ir, Pd, Pt or Au with oxygen or a halogen, the gap in r²SCAN was typically 30 to 50% narrower than HSE06's, which may itself be too wide.", "With spin–orbit coupling a gap in r²SCAN is usually too narrow, so it needn't be nearer the real one than the gap without."], "caution": "The crystal's structure or ground state is in some doubt; see the notes after the results.", "structure": {"cell": {"a": 13.112, "b": 6.528, "c": 9.347, "beta": 126.61}, "sites": [["Ir", "4a", 0, 0.2416, 0], ["P", "4a", 0.1365, 0.1012, 0.8199], ["P", "4a", 0.245, 0.4482, 0.7406], ["P", "4a", 0.3625, 0.0889, 0.6785], ["O", "4a", 0.0243, 0.1134, 0.8237], ["O", "4a", 0.1196, 0.0249, 0.1742], ["O", "4a", 0.1539, 0.417, 0.087], ["O", "4a", 0.1716, 0.3241, 0.798], ["O", "4a", 0.2623, 0.0384, 0.0056], ["O", "4a", 0.2853, 0.2893, 0.6539], ["O", "4a", 0.355, 0.4603, 0.4104], ["O", "4a", 0.3905, 0.0207, 0.3383], ["O", "4a", 0.4741, 0.1402, 0.6799]], "relaxed_in": "r²SCAN", "starting_structure": "a calculated one from the Alexandria database"}, "values": {"mean_charges_e": {"Ir": 1.7, "P": 3.9, "O": -1.49}, "charges_of_unlike_sites_e": {"O1": -1.42, "O2": -1.43, "O3": -1.43, "O4": -1.6, "O5": -1.62, "O6": -1.61, "O7": -1.44, "O8": -1.44, "O9": -1.43}, "mean_basin_volumes_Å3": {"Ir": 13.6, "P": 2.9, "O": 15.2}}, "ground_state": {"method": "r²SCAN", "program": "our DFT code", "energy_above_hull_meV_per_atom": 16, "magnetic_order": "none"}, "notes_on_the_results": {"notes": ["The remaining notes are on the crystal's structure and ground state.", "The crystal lies 16 meV per atom above another structure of this formula, one from the Materials Project in space group P-1."]}, "run_times": {"this_property": ["Our DFT code, r²SCAN single point with Bader charges (26 atoms, 120 k-points): 27 s on 16 vCPUs (AMD EPYC)."]}}